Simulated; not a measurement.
{"formula": "BaLu2O4", "space_group": "Pnma", "property": "lattice thermal conductivity", "of": {"temperature_K": 600}, "method": {"name": "the phonons' Boltzmann equation with three-phonon, four-phonon and isotope scattering, and wave-like tunnelling between branches, on forces from r²SCAN", "program": "The DFT code, phono3py 4.13 and FourPhonon 1.3, with our own scripts for the force constants", "known_error": "In our test of r²SCAN near 300 K on 7 crystals with such strongly damped phonons, it was typically a factor of 1.4 from the measured value, and mostly too low."}, "notes": ["The crystal is taken as perfectly ordered, and any mixing of its elements on one kind of site, as in a solid solution, would usually lower the conductivity, and greatly if their masses differ widely.", "The conductivity is a mean over directions, for the perfect lattice as it is at 0 K, whether or not that survives to this temperature.", "The force constants were fitted to the forces in 50 randomly displaced supercells, with Born charges found by perturbation theory with r²SCAN.", "The strongest bonds set the cubic forces' share, which says little of a loosely held atom.", "The carriers' medians are weighted by the heat that each mode carries, and that of the free path needn't be the product of the other two. These medians follow whichever modes still carry the heat, so more scattering can raise them.", "The carriers' speed along a direction is only its part that way, and the figures that name no direction are of the mean.", "Branches are counted from the lowest at each wavevector.", "The phonons' mesh has 195 wavevectors, and a listed mode's share of the heat is that of all its equivalent wavevectors together. The modes nearest Γ also stand for the longer waves that the mesh misses, so their shares, and those of the lowest frequencies, depend on the mesh.", "Tunnelling between branches is in the conductivity, and is left out of the shares of the heat and of the medians.", "The grains' walls are taken to scatter every phonon. The values by axis within one grain have the bulk crystal's tunnelling.", "An element's sites are numbered in the order in which the structure lists them.", "Wavevectors q are in the reciprocal axes of the conventional cell.", "The remaining notes are on the crystal's structure and ground state.", "The gap in r²SCAN is typically 20 to 30% too narrow, by our tests."], "caution": "Some of these results are doubtful; see the notes after them.", "values": {"conductivity_W_per_m_K": 3.5, "conductivity_by_axis_W_per_m_K": {"a": 2.8, "b": 5.2, "c": 2.5}, "isotopically_pure_conductivity_W_per_m_K": 3.5, "conductivity_in_100_nm_grains_W_per_m_K": 2.8, "conductivity_by_axis_within_one_100_nm_grain_W_per_m_K": {"a": 2.1, "b": 4.3, "c": 1.9}, "frequency_below_which_heat_is_carried_in_100_nm_grains_cm-1": {"50%": 72, "90%": 145}, "percent_of_heat_by_the_lowest_three_branches_in_100_nm_grains": 37, "lattice_thermal_diffusivity_mm2_per_s": 1.3, "isochoric_heat_capacity_MJ_per_m3_K": 2.67, "heat_carriers": {"median_free_path_nm": 19, "median_speed_km_per_s": 2.5, "median_lifetime_ps": 6.4, "percent_of_heat_capacity_that_carries_half_the_heat": 0.96}, "heat_carriers_along_the_best_direction": {"median_speed_km_per_s": 2.0, "median_lifetime_ps": 3.5, "percent_of_heat_capacity_that_carries_half_the_heat": 1.5}, "heat_carriers_along_the_worst_direction": {"median_speed_km_per_s": 2.1, "median_lifetime_ps": 11, "percent_of_heat_capacity_that_carries_half_the_heat": 0.24}, "frequency_below_which_heat_is_carried_cm-1": {"50%": 59, "90%": 137}, "percent_of_heat_by_frequency_cm-1": {"0 to 40": 26, "40 to 60": 27, "60 to 80": 11, "80 to 100": 9, "100 to 120": 10, "120 to 140": 9, "140 to 160": 3, "160 to 180": 2, "over 180": 4}, "percent_of_heat_by_branch": {"1": 15, "2": 20, "3": 12, "4": 5, "5": 6, "6": 2, "7 to 84": 40}, "modes_that_carry_the_most_heat": [{"branch": 3, "at": "q = (0, 1/13, 0)", "equivalent_wavevectors": 2, "frequency_cm-1": 43, "speed_km_per_s": 5.5, "lifetime_ps": 24, "percent_of_heat": 4.4}, {"branch": 3, "at": "q = (1/5, 1/13, 0)", "equivalent_wavevectors": 4, "frequency_cm-1": 50, "speed_km_per_s": 5.0, "lifetime_ps": 12, "percent_of_heat": 3.0}, {"branch": 2, "at": "q = (1/5, 1/13, 1/3)", "equivalent_wavevectors": 8, "frequency_cm-1": 41, "speed_km_per_s": 2.9, "lifetime_ps": 16, "percent_of_heat": 2.7}, {"branch": 3, "at": "q = (1/5, 0, 0)", "equivalent_wavevectors": 2, "frequency_cm-1": 32, "speed_km_per_s": 4.8, "lifetime_ps": 24, "percent_of_heat": 2.7}, {"branch": 2, "at": "q = (1/5, 1/13, 0)", "equivalent_wavevectors": 4, "frequency_cm-1": 31, "speed_km_per_s": 3.0, "lifetime_ps": 24, "percent_of_heat": 2.2}, {"branch": 2, "at": "q = (0, 1/13, 1/3)", "equivalent_wavevectors": 4, "frequency_cm-1": 35, "speed_km_per_s": 2.8, "lifetime_ps": 21, "percent_of_heat": 2.0}, {"branch": 2, "at": "q = (0, 0, 1/3)", "equivalent_wavevectors": 2, "frequency_cm-1": 26, "speed_km_per_s": 2.7, "lifetime_ps": 31, "percent_of_heat": 1.9}, {"branch": 5, "at": "q = (0, 1/13, 1/3)", "equivalent_wavevectors": 4, "frequency_cm-1": 60, "speed_km_per_s": 4.3, "lifetime_ps": 8.6, "percent_of_heat": 1.9}], "heat_capacity_weighted_anharmonic_linewidth_percent_of_frequency": 4.7, "cubic_forces_at_classical_thermal_displacements_percent_of_harmonic": 21, "four_phonon_percent_of_heat_carrying_phonons_scattering": 9, "tunnelling_percent_of_conductivity": 15}, "structure": {"cell": {"a": 10.299, "b": 3.379, "c": 11.93}, "sites": [["Ba", "4c", 0.2463, 0.25, 0.1499], ["Lu", "4c", 0.0724, 0.25, 0.3897], ["Lu", "4c", 0.0782, 0.25, 0.8921], ["O", "4c", 0.07, 0.25, 0.5738], ["O", "4c", 0.2908, 0.25, 0.8461], ["O", "4c", 0.3866, 0.25, 0.5179], ["O", "4c", 0.4804, 0.25, 0.2825]], "relaxed_in": "r²SCAN", "starting_structure": "a calculated one from the Materials Project"}, "ground_state": {"method": "r²SCAN", "program": "dft", "energy_above_hull_meV_per_atom": 0, "magnetic_order": "none"}, "notes_on_the_results": {"notes": ["The conductivity would be 8% higher without four-phonon scattering, and 1% lower in the relaxation-time approximation.", "Our own correction for the longest sound waves, which phono3py's mesh samples poorly, gives 12% of the conductivity.", "Tunnelling isn't calculated again for the mean values without four-phonon scattering, with one isotope of each element and in grains, but is held at 0.53 W/(m K).", "By the fitted force constants, the lowest optical mode at Γ is 51 cm⁻¹, moving the atoms mostly along b, with 65% of its kinetic energy on Lu (63% on Lu1) and 29% on Ba; and the lowest mode of the waves that double the cell, at q = (0, 0, 1/2), is 36 cm⁻¹, moving the atoms mostly along b, with 63% of its kinetic energy on Lu (37% on Lu1 and 26% on Lu2) and 28% on Ba. Under 40 cm⁻¹ the fit can be off by tens of cm⁻¹, and can hide a weak instability.", "At 600 K its phonons are strongly damped. Heat then also shifts their frequencies, which is left out, and can change the value by a third or more.", "A separate calculation of its harmonic spectrum, by frozen waves, found no imaginary mode at its own wavevectors.", "The remaining notes are on the crystal's structure and ground state.", "Learned potentials relaxed some other structures of this formula and put them higher, and DFT didn't calculate them, so one may still be lower."]}, "run_times": {"this_property": ["Drawing of randomly displaced supercells: 2 s on 4 vCPUs (AMD EPYC).", "r²SCAN single point, 54 runs: from 13 s (140 atoms, 1 k-point) to 51 s (140 atoms, 4 k-points) on 16 vCPUs (AMD EPYC), summing to 20 min.", "r²SCAN DFPT permittivity and Born charges with their ground state (28 atoms, 24 k-points, further k-points of its own for the field's response): 2.8 min on 4 vCPUs (Intel Xeon 6975P-C).", "phono3py and FourPhonon, phonon Boltzmann transport with three-phonon scattering and randomly sampled four-phonon processes, after a fit of force constants to given forces (28 atoms, 195 three-phonon q-points): 7.5 min on 16 vCPUs (AMD EPYC).", "Together these used 7.4 vCPU-hours."]}}